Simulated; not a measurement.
{"formula": "Au", "space_group": "Fm-3m", "property": "the elastic constants, and the bulk, shear and Young's moduli", "method": {"name": "small strains, starting from the crystal as relaxed in rev-vdW-DF2", "program": "VASP 6.6.1", "run_in": "rev-vdW-DF2", "as_run": ["VASP strained the relaxed crystal, in rev-vdW-DF2."], "in_general": "The cell is strained slightly along each independent direction, its atoms are relaxed, and the elastic constants are read from the stresses, in the ground state's own method and magnetic order. The moduli are Hill's means for a dense polycrystal at 0 K. They say how a perfect crystal gives at first, and nothing of when it yields or breaks. Our DFT code, VASP or ABINIT gives the forces and stresses, and our own scripts fit the constants to them. Outside our DFT code they also relax the atoms, and they correct VASP's stress for its cutoff."}, "notes": ["VASP strained the relaxed crystal, in rev-vdW-DF2."], "structure": {"cell": {"a": 4.127}, "sites": [["Au", "4a", 0, 0, 0]], "relaxed_in": "rev-vdW-DF2", "starting_structure": "a measured one from the Crystallography Open Database"}, "values": {"bulk_modulus_in_GPa": 153, "shear_modulus_in_GPa": 20, "Young's_modulus_in_GPa": 58}, "notes_on_the_results": {"notes": ["Elastic constants in GPa (atoms relaxed under strains of about 2%): C₁₁ = 168, C₁₂ = 146, C₄₄ = 29.9.", "A polycrystal, by Hill's mean: bulk modulus 153 GPa, shear modulus 20.2 GPa, Young's modulus 58.2 GPa, Poisson's ratio 0.44."]}, "run_times": {"this_calculation": ["The learned potential PET-OMat, finite-difference Hessian to precondition DFT's relaxation, 2 runs (1 atom): 1 s each on 4 vCPUs (AMD EPYC).", "VASP, rev-vdW-DF2 relaxation in a fixed cell for the elastic constants, 2 runs (1 atom, 28×28×28 k-mesh, 1 step): 1.7 to 2.0 min each on 16 vCPUs (Intel Xeon).", "Together these used 60 vCPU-minutes."]}}